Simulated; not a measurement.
{"formula": "SrNi5P2", "space_group": "Immm", "property": "magnetic moments under pressure", "method": {"name": "r²SCAN, from cells of slightly less and more volume with the shape and atoms relaxed, at 0 K", "program": "dft", "known_error": "In our tests of r²SCAN on three strongly magnetic metals, the net moment's fall with pressure was within 12% of the measured one in two of them, but three times too small in YFe₂, and in 29 crystals whose d ln m/d ln V was 1 or more, another meta-GGA found no magnetic order in half, and typically differed by a factor of two in the rest."}, "caution": "Some of these results are doubtful; see the notes after them.", "values": {"log_moment_slope_with_log_volume": null, "hydrostatic_bulk_modulus_GPa": 119}, "structure": {"cell": {"a": 3.676, "b": 6.453, "c": 9.158}, "sites": [["Sr", "2a", 0, 0, 0], ["Ni", "2d", 0.5, 0, 0.5], ["Ni", "8l", 0, 0.1861, 0.3363], ["P", "4j", 0.5, 0, 0.2634]], "relaxed_in": "r²SCAN", "starting_structure": "a calculated one from the Alexandria database"}, "ground_state": {"method": "r²SCAN", "program": "dft", "energy_above_hull_meV_per_atom": 44, "magnetic_order": "ferromagnetic", "kind_of_order_is_decided_in_this_method": false}, "notes_on_the_results": {"notes": ["With 2% less and more volume (steps of 0.02 in ln V), and the shape and atoms relaxed, in the same magnetic order, the pressure changes by +2.53 and −2.24 GPa, which is a bulk modulus of 119 GPa. Each 1% of volume changes a by 0.31%, b by 0.24% and c by 0.46%.", "The integral of the spin density's size, which is 0.07 μB per atom, changes by −2.23% when squeezed and by −2.28% when stretched. Those make no single slope, as where the spin state changes. The squeezed side alone gives a d ln m/d ln V of 1.11 and the stretched side −1.14, and neither counts as a result.", "The remaining notes are on the crystal's structure and ground state.", "The magnetic order is undecided, since the lowest states are too close to rank with confidence. DFT often gives a metal weak moments that the real one lacks, so this one's may not be real."]}, "run_times": {"this_property": ["r²SCAN relaxation in a fixed cell, 6 runs (8 atoms, 864 k-points, spin-polarised): from 21 s (2 steps) to 37 s (4 steps) on 16 vCPUs (AMD EPYC), summing to 2.8 min."]}}